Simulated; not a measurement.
{"material": "amorphous Co₅₅Fe₃₅B₁₀", "nominal_atomic_percent": {"B": 10.0, "Co": 55.0, "Fe": 35.0}, "how_its_cells_were_made": "The learned potential PET-OMat-S 1.0 cooled 4 melts of about 100 atoms (starting temperature 2600 to 3000 K) at 71 to 83 K/ps, with its pressure corrected to DFT's, to 45% of their starting temperature, and then to 300 K in a few ps. VASP, in r²SCAN at one k-point, with collinear spin from a ferromagnetic start, then relaxed each glass's atoms and volume at 0 K. So fast a quench leaves more disorder than a real glass has, and the composition may really crystallise or unmix.", "cell": "Number 2 of 4. One cell's values scatter about the glass's.", "atoms_in_the_cell": {"B": 10, "Co": 56, "Fe": 36}, "structure": {"method": "A learned potential's quench, relaxed in r²SCAN by VASP.", "cubic_cell_side_angstrom": 10.333, "positions_angstrom": {"B": [[4.6, 5.78, 5.64], [3.34, 0.12, 4.66], [1.99, 7.76, 4.84], [9.44, 7.89, 7.7], [8.39, 0.5, 5.1], [10.14, 4.37, 1.19], [3.75, 8.58, 1.56], [1.31, 1.13, 1.44], [7.84, 5.6, 6.07], [5.73, 2.02, 4.74]], "Co": [[3.07, 0.16, 1.43], [6.94, 9.16, 5.55], [6.44, 5.33, 2.45], [9.94, 1.41, 6.19], [10.28, 5.17, 3.09], [9.32, 5.87, 7.56], [2.99, 8.99, 6.03], [6.82, 0.37, 3.74], [7.83, 4.56, 8.92], [0.44, 2.76, 2.22], [7.45, 0.96, 6.89], [5.82, 2.73, 6.78], [4.98, 9.09, 4.35], [5.27, 1.14, 8.58], [8.87, 7.34, 2.29], [9.16, 9.41, 6.36], [0.08, 5.07, 9.66], [9.37, 0.89, 8.6], [2.32, 6.06, 9.97], [6.92, 7.74, 0.82], [1.89, 3.64, 3.82], [8.98, 3.09, 0.09], [4.27, 7.19, 0.22], [2.14, 0.96, 6.0], [2.55, 3.91, 8.93], [4.28, 4.44, 0.94], [4.15, 5.87, 8.53], [5.14, 3.55, 9.02], [0.63, 7.46, 6.28], [4.82, 0.63, 5.96], [2.64, 6.74, 2.2], [5.82, 9.52, 7.64], [7.71, 2.39, 4.6], [10.02, 3.02, 4.5], [5.95, 4.24, 5.02], [8.16, 9.64, 1.79], [3.16, 1.74, 9.83], [3.55, 2.25, 7.46], [2.96, 6.66, 6.57], [0.62, 7.4, 8.92], [0.81, 9.61, 4.83], [3.75, 2.68, 4.88], [0.52, 7.47, 3.56], [2.97, 8.05, 8.53], [3.79, 4.36, 6.7], [8.44, 6.88, 9.48], [8.52, 3.39, 2.43], [6.67, 3.59, 0.68], [5.04, 7.65, 6.61], [8.98, 9.21, 3.95], [6.97, 8.15, 3.28], [7.48, 7.41, 7.04], [0.34, 6.67, 1.07], [8.09, 9.24, 8.44], [4.48, 0.98, 3.29], [3.83, 7.11, 4.43]], "Fe": [[9.97, 3.39, 8.06], [9.46, 1.02, 3.25], [4.37, 9.56, 10.0], [1.6, 3.3, 6.21], [2.73, 9.03, 3.29], [7.32, 2.18, 9.06], [5.54, 9.67, 1.91], [5.16, 1.68, 0.65], [1.98, 8.31, 0.52], [3.15, 2.6, 2.03], [8.35, 5.42, 1.02], [10.07, 4.99, 5.62], [1.86, 5.68, 4.76], [3.24, 10.31, 7.98], [7.38, 1.52, 1.64], [0.97, 2.71, 10.26], [6.3, 6.65, 4.87], [1.32, 1.66, 8.08], [0.49, 9.45, 2.11], [1.37, 5.41, 7.57], [4.08, 4.86, 3.45], [8.88, 7.19, 5.07], [0.85, 9.51, 7.55], [9.6, 0.91, 0.67], [5.03, 7.14, 2.45], [5.98, 7.65, 8.91], [1.79, 1.12, 3.56], [6.91, 10.21, 10.09], [8.07, 3.57, 6.57], [6.12, 5.33, 7.32], [6.1, 5.63, 10.11], [8.1, 4.93, 4.08], [1.36, 0.03, 9.88], [5.75, 3.01, 2.87], [1.89, 4.67, 1.48], [9.55, 8.84, 10.27]]}}, "density": {"method": "The volume that VASP's r²SCAN gave after the learned potential's quench.", "known_error": "Against 31 measured amorphous metals it was 3% high on average, and its root-mean-square error in a change was 9%.", "g_per_cm3": 8.16}}